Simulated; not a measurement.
{"formula": "NiRhIn2", "space_group": "P4/mmm", "property": "relaxed structure and formation energy", "method": {"name": "r²SCAN", "program": "dft", "known_error": "On alloys and other crystals with few anions or none in our tests, it missed measured formation enthalpies by 0.05 eV per atom and volumes by 1.5% on average. Its competing phases and elements may have used any of our builds. Put on one zero, their energies agreed within 0.13 meV per atom in nine of ten, but about one magnetic run in fifty ended in another state."}, "notes": ["A learned potential took the relaxation's first steps, and DFT finished it. No distortion of lower symmetry was looked for, except any that an order of spins or orbitals brings, so the crystal may be unstable against one.", "The hull is built from a list of measured and predicted phases of these elements, in the same method. Most of those were relaxed by a learned potential and then loosely by DFT, which in a few left the potential's cell as it was.", "In our tests the cohesive energies of 22 transition metals missed by 0.4 eV per atom on average, and a compound carries its elements' errors in proportion.", "The states at the Fermi level are averaged over about 0.1 eV.", "The formation energy is relative to ferromagnetic fcc Ni, fcc Rh and tetragonal In.", "Our list of phases has no other structure of this formula, so none was compared."], "structure": {"cell": {"a": 3.159, "c": 6.342}, "sites": [["Ni", "1a", 0, 0, 0], ["Rh", "1b", 0, 0, 0.5], ["In", "2h", 0.5, 0.5, 0.2413]], "relaxed_in": "r²SCAN", "before_relaxation": {"source": "a calculated one from the Alexandria database", "space_group": "P4/mmm", "cell": {"a": 3.196, "c": 6.428}, "sites": [["Ni", "1a", 0, 0, 0], ["Rh", "1b", 0, 0, 0.5], ["In", "2h", 0.5, 0.5, 0.2416]]}}, "values": {"formation_energy_eV_per_atom": -0.299, "energy_above_hull_meV_per_atom": 71, "cohesive_energy_eV_per_atom": 4.02, "band_gap_eV": 0.0, "states_at_fermi_level_per_eV_per_atom": 0.5, "unenhanced_sommerfeld_coefficient_mJ_per_K2_per_mol_of_atoms": 1.17, "density_g_per_cm3": 10.27, "volume_Å3_per_atom": 15.82, "magnetic_order": "none", "dimensions_of_bonding": 3, "is_polar": false, "nearest_neighbours_Å": {"Ni–In": 2.71, "Rh–In": 2.77}, "neighbours": {"Ni": "8 In at 2.71 Å, 4 Ni at 3.16 Å and 2 Rh at 3.17 Å", "Rh": "8 In at 2.77 Å, 4 Rh at 3.16 Å and 2 Ni at 3.17 Å", "In": "4 Ni at 2.71 Å, 4 Rh at 2.77 Å and 5 In (1 at 3.06 and 4 at 3.16 Å)"}, "lowest_mixture_of_other_formulas": [{"formula": "Rh5In6", "space_group": "P-3m1", "share_of_atoms": 0.55, "formation_energy_eV_per_atom": -0.512, "structure_is_from": "our own calculations"}, {"formula": "NiIn", "space_group": "P6/mmm", "share_of_atoms": 0.4, "formation_energy_eV_per_atom": -0.222, "structure_is_from": "the Materials Project"}, {"formula": "Ni", "share_of_atoms": 0.05}], "energy_above_that_mixture_meV_per_atom": 71}, "notes_on_the_results": {"notes": ["No lower state came from starting with parallel or opposed spins."]}, "run_times": {"relaxation_and_ground_state": ["The learned potential PET-OMat, first guess at the structure, which DFT may not use (4 atoms): 9 s on 4 vCPUs (Intel Xeon).", "r²SCAN single point, 10 runs: from 5 s (4 atoms, 486 k-points, light settings) to 15 s (8 atoms, 256 k-points, spin-polarised, light settings) on 4 vCPUs (AMD EPYC), summing to 90 s.", "r²SCAN relaxation (4 atoms, 576 k-points, 6 steps): 13 s on 4 vCPUs (AMD EPYC).", "r²SCAN relaxation (4 atoms, 3,150 k-points, 5 steps): 10 s on 16 vCPUs (AMD EPYC).", "r²SCAN single point with band energies (4 atoms, 648 k-points, bands at 306 k-points): 10 s on 4 vCPUs (AMD EPYC).", "Together these used 11 vCPU-minutes."]}}